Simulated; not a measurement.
{"formula": "ScNi4Sb", "space_group": "F-43m", "property": "magnetic ground state among collinear orders", "method": {"name": "r²SCAN", "program": "dft", "known_error": "On metals of V to Ni other than oxides and halides in our tests, it told rightly whether a magnet has a net moment or is an antiferromagnet in 82 of 96, made strong magnets' net moments 14% too large on average, and gave moments to 13 of 22 that have no magnetic order. Its competing phases and elements may have used any of our builds. Put on one zero, their energies agreed within 0.13 meV per atom in nine of ten, but about one magnetic run in fifty ended in another state."}, "notes": ["The moments are spins alone, and a site's is that within a sphere whose radius is about 0.4 of its atom's shortest bond.", "The values with spin–orbit coupling rest on a further run, with no atom moved and the spins started along c. All the others leave it out.", "Plain r²SCAN's moments in the antiferromagnetic metals that we tested were about right where the measured ones are large, but 1 to 2 μB too high where those are about 2 μB or less. Plain r²SCAN also gives moments, small or large, to many metals that have no magnetic order."], "caution": "Some of these results are doubtful; see the notes after them.", "values": {"magnetic_order": "antiferromagnetic", "kind_of_order_is_decided_in_this_method": false, "net_moment_μB_per_formula_unit": 0.0, "site_moments_μB": {"Ni": [0.23, -0.23, 0.03, -0.03]}, "with_spin_orbit": {"sizes_of_spin_moments_μB": {"Ni": {"from": 0.03, "to": 0.2}}}, "without_it_on_the_same_k_points": {"sizes_of_spin_moments_μB": {"Ni": {"from": 0.03, "to": 0.2}}}, "list_of_orders": [{"order": "parallel spins", "energy_meV_per_magnetic_atom": 0}, {"order": "the ground state's order (spins opposed in half of the Ni–Ni pairs at 4.20 Å)", "energy_meV_per_magnetic_atom": 0.1}, {"order": "no moments", "energy_meV_per_magnetic_atom": 2.9}]}, "structure": {"cell": {"a": 6.848}, "sites": [["Sc", "4a", 0, 0, 0], ["Ni", "16e", 0.6254, 0.6254, 0.6254], ["Sb", "4c", 0.25, 0.25, 0.25]], "relaxed_in": "r²SCAN", "starting_structure": "a calculated one from the Alexandria database"}, "ground_state": {"method": "r²SCAN", "program": "dft", "energy_above_hull_meV_per_atom": 152}, "notes_on_the_results": {"notes": ["By their coarse meshes of k-points, the list's energies can be several meV off.", "The magnetic order is undecided, since the lowest states are too close to rank with confidence. One of them has a net moment of 0.8 μB per formula unit, and the values are for another. Spins are parallel out to 2.43 Å, and opposed in half of the Ni–Ni pairs at 4.19 Å and in half at 4.84 Å. The spins form alternating (111) layers, 4.0 Å apart. DFT often gives a metal weak moments that the real one lacks, so this one's may not be real.", "This is the lowest state found from eight collinear starts. The list's distances and energies, per magnetic atom, are from rougher runs with fewer k-points, on the structure relaxed from parallel spins. With the two compared states relaxed and with the full k-points, this state lies 1.1 meV per magnetic atom below parallel spins. The atoms that count as magnetic here are 3/4 of the Ni.", "In its magnetic order, a distortion strains the crystal by up to 0.3%, which is averaged out in the structure that is given."]}}